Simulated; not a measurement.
{"formula": "Mg2SiS4", "space_group": "Pnma", "property": "point defect", "of": {"defect": "Mg on Si's site"}, "method": {"name": "r²SCAN supercell at one k-point, searched from several starting structures in PBEsol, corrected for its size, and set against HSE06's band edges", "program": "VASP 6.6.1, with our DFT code for the band edges and the permittivity, and pydefect 0.10.1 for the correction", "known_error": "This sort of defect wasn't checked systematically, but donors' levels deeper than 0.1 eV were 0.4 eV from measured ones on average, and anion vacancies' 0.6 eV, and localised holes were up to 0.8 eV too deep; formation energies were 0.5 eV off for Schottky and Frenkel pairs, nearly all in halides, and a like calculation of neutral oxygen vacancies was 0.8 eV off."}, "notes": ["Charges from +4 to −2 were calculated, in a supercell of 56 atoms whose images lie 9.5 Å apart. There, at one mean-value k-point, away from Γ, VASP relaxed 25 defect structures with PBEsol, and then, with r²SCAN, the best at each charge that the defect held. A relaxation stops, often at its first step in the second functional, once it is predicted to gain under 4 meV more in the first or 8 meV in the second, and that gain is counted. One that runs out of steps may have up to 50 meV left. The size correction (after Kumagai and Oba) uses a static permittivity of 8.5 to 9.5 by axis.", "The remaining notes are on the crystal's structure and ground state.", "The gap in r²SCAN is typically 20 to 30% too narrow, by our tests."], "caution": "Some of these results are doubtful; see the notes after them.", "values": {"host_band_gap_eV": 4.03, "stable_charges": null, "transition_levels": [{"charges": "+3/+2", "above_valence_band_eV": 0.2, "below_conduction_band_eV": 3.83}, {"charges": "+2/-1", "above_valence_band_eV": null, "below_conduction_band_eV": null}, {"charges": "-1/-2", "above_valence_band_eV": 1.41, "below_conduction_band_eV": 2.62, "kind": "hole localised at the defect"}], "formation_energy_with_fermi_level_at_valence_band_top_eV": {"+4": 1.11, "+3": 0.88, "+2": 1.08, "+1": null, "0": null, "-1": 3.81, "-2": 5.22}, "formation_energy_with_fermi_level_in_mid_gap_eV": 1.19, "growth_for_these_energies": {"favours_the_defect": "most", "chemical_potentials_from_elements_at_0_K_eV": {"Mg": -3.35, "Si": -2.58}, "in_equilibrium_with": ["elemental S", "solid MgS from the Materials Project"]}, "opposite_growth": {"chemical_potentials_from_elements_at_0_K_eV": {"Mg": -2.37, "Si": 0.0}, "in_equilibrium_with": ["elemental Si", "solid SiS₂ from the Materials Project"], "adds_to_formation_energy_eV": 1.6}, "unpaired_electrons": {"+3": 1, "+2": 0, "-1": 1, "-2": 0}, "capture_of_a_carrier": {"charge_before": -1, "captures": "electron", "zero_phonon_line_eV": 2.62, "relaxation_energy_eV": 0.56, "mean_phonon_energy_meV": 34, "huang_rhys_factor": 16.4, "classical_barrier_to_nonradiative_capture_eV": 1.88, "emission_peak_if_radiative_eV": 2.06, "emission_width_at_300_K_eV": 0.43}}, "structure": {"cell": {"a": 12.722, "b": 7.434, "c": 5.926}, "sites": [["Mg", "4a", 0, 0, 0], ["Mg", "4c", 0.2312, 0.25, 0.4927], ["Si", "4c", 0.4105, 0.25, 0.9059], ["S", "4c", 0.065, 0.25, 0.739], ["S", "4c", 0.4078, 0.25, 0.2611], ["S", "8d", 0.1661, 0.5242, 0.2533]], "relaxed_in": "r²SCAN", "starting_structure": "a calculated one from the Materials Project"}, "ground_state": {"method": "r²SCAN", "program": "our DFT code", "energy_above_hull_meV_per_atom": 0, "magnetic_order": "none"}, "notes_on_the_results": {"notes": ["Aligned by the mean electrostatic potential, HSE06's valence-band top lies 0.46 eV below r²SCAN's, and its conduction-band bottom 0.11 eV above r²SCAN's, whose gap is 3.46 eV with the supercell's settings. Unless it is said below, a deep level stays put while those edges move, so its depth changes by that edge's shift.", "The level (+2/−1) isn't settled, since if the localised hole comes out too deep, it comes out too near the valence band. At the level (−1/−2) the hole is localised on a single S (one with 4 Mg neighbours). Its energy is taken from the orbital that it empties, in the distorted cell with that orbital filled, since r²SCAN would spread it out, and moves with the valence-band top from r²SCAN to HSE06.", "At a charge of −2, it has 4 S at 2.31 to 2.41 Å, where Si had 4 S at 2.11 to 2.14 Å. At a charge of +2, it has 5 S at 2.37 to 2.80 Å, where Si had 4 S at 2.11 to 2.14 Å (of which 1 S is now 3.00 Å away), and lies 2.0 Å off the site, and one S atom has moved 1.8 Å off its site. At a charge of +3, with one unpaired electron and 79% of the atoms' spin on two S, it has 7 S at 2.47 to 2.91 Å, where Si had 4 S at 2.11 to 2.14 Å, and lies 2.3 Å off the site, and one S atom has moved 1.8 Å towards the defect's site. At a charge of −1 the defect has the localised hole. 64% of its orbital is on one S, with 16% on another S nearby. The first S's 4 bonds to Mg, of 2.41 to 2.53 Å, lengthen by between 0.06 and 0.23 Å.", "At a charge of 0 it or the atoms near it can rearrange, but the best such structure that was found didn't come out stable: it has 3 S at 2.34 Å, where Si had 4 S at 2.11 to 2.14 Å (of which 1 S is now 2.97 Å away), and lies 1.2 Å off the site, and one S atom has moved 0.9 Å off its site.", "At a charge of −1 the defect can capture an electron from the conduction-band bottom, which frees 2.62 eV. The atoms then move, by 2.2 amu^½ Å in mass-weighted distance, and give 0.56 eV to phonons, so the emission peaks at 2.06 eV. Of that relaxation, 0.16 eV is the correction for the cell's size, mostly for the ions' polarisation beyond it. The motion and its forces are only those within the cell. By the forces that set off that motion, the phonons' mean energy is 34 meV, and so the Huang–Rhys factor is 16. That makes the band 0.33 eV wide at half its height in the cold, and 0.43 eV at 300 K. The two states' parabolas cross 1.9 eV up, which is the classical barrier to capture without light. Any error in HSE06's gap passes into these energies. Stiff modes rule the phonons' mean energy, so the Huang–Rhys factor is a lower bound. In our tests in GaN, this method's emission peaks were 0.15 to 0.9 eV too low.", "That near the valence-band top, and at so high a charge, (+3/+2) may not lie in the gap at all, given the error of the correction for the cell's size.", "Where this defect's charge is +4 or +3, an atom has left its site, or a carrier lies some way off, so the defect has no clear centre. The size correction's point charge is then put at whichever of several places, among the defect's parts, makes the correction largest. One point charge describes so extended a defect only roughly, so those energies and their levels are less sure.", "With the Fermi level near enough to the conduction-band bottom its energy is below zero, so it would form until it had pushed the Fermi level back.", "At a charge of +4, where it isn't stable, the last carriers may be the band's own, which only so small a cell holds near the defect. The size correction reaches 2.5 eV, so the energy at a charge of +4 is less sure. The level (+3/+2) lies inside r²SCAN's own valence band, and would leave the gap if it moved with that edge to HSE06's. At a charge of +2 and +3 it has moved so far that it is really an interstitial beside a vacancy. This Mg has no valence electron left to give once the defect's charge is −2, so at +2 the further holes are on the host's atoms, some of which may have formed a new bond. Only the nearest neighbours are listed, so longer bonds may be left out. HSE06 often makes so wide a gap too narrow, by a few tenths of an eV or, in the widest, by over 2 eV, so levels may lie further from one edge or both than is given, and one just inside the true gap may be missed. The edges' error also passes into the formation energies of charged states, and of those with a shallow or localised carrier.", "With two or more holes, this defect may have a lower structure than the search found, since the atoms around it can then bond or move in more ways than were tried. So the values that this is likeliest to change aren't given, and the others are for the structures that were found."]}, "run_times": {"this_property": ["Our DFT code, r²SCAN single point (28 atoms, 16 k-points): 14 s on 4 vCPUs (AMD EPYC).", "Our DFT code, HSE06 single point (28 atoms, 18 k-points): 57 s on 32 vCPUs (AMD EPYC).", "Our DFT code, r²SCAN single point with band energies (28 atoms, 40 k-points, bands at 4 k-points): 11 s on 16 vCPUs (AMD EPYC).", "Our DFT code, r²SCAN DFPT Γ-point phonons, permittivity and Born charges with their ground state (28 atoms, 16 k-points, further k-points of its own for the field's response): 87 s on 16 vCPUs (AMD EPYC).", "pydefect, finite-size charge corrections, 35 runs: 2 to 4 s each on 4 vCPUs, summing to 93 s.", "Its runs, timed or not, include those on the perfect crystal, and any on an element, but not those behind its hull of competing phases."]}}